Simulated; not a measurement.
{"film": "amorphous InGaZnO₄", "defect": "one added H", "series": "Added H atoms in amorphous InGaZnO₄, from site to site", "method": "Plane-wave PAW DFT in our DFT code, at the one k-point (¼, ¼, ¼) and at the film's own fixed lattice. r²SCAN found the structures, with the middle of a smooth cutoff at 330 eV in the searches and then at 540 eV. HSE06, DD-PBE0 and HISS are single points at those structures, at 510 eV. DD-PBE0 has 1/ε∞ = 0.276 of exact exchange, by the film's calculated ε∞, and HISS is a double range-separated hybrid. An even number of electrons was relaxed without spin, and then tested for a lower magnetic state in r²SCAN, but in the hybrids only at saddles with a narrow gap. \"HSE06, relaxed\" is no single point, but has each structure converged again in HSE06. At each charge DFT relaxed starting structures about the site, and for a full shell that stayed there a learned potential proposed more. The lowest form at the site was taken, which needn't be the lowest in the cell. Where hops were searched, it then settled, step by step, into any lower minimum that it reaches with its electrons kept, either over less than 0.2 eV or, if that minimum is no hop away, by a way no higher than its lowest hop. Values are for the settled form unless they say otherwise. H was searched throughout one sphere, of radius 3.5 Å about an O, so its forms lie at different places. At +1 it's a hydroxyl. At −1 it was searched as H⁻ on metal, and separately as a hydroxyl beside two electrons that metals trap within 4.2 Å of the H, and a level takes the lower of those in each method unless it says otherwise. That second search mostly began by drawing two metals together as the O between them made way. It had no learned potential, hops or settling, so how fast its form arises is unknown, and charge 0 wasn't started from it. A formation energy has the Fermi level at the conduction edge, counts O from ½O₂ and H from ½H₂ at rest, and has Kumagai and Oba's correction for a charge's images. A level (q/q′) is the Fermi level at which those charges tie. Levels are counted from the same method's conduction edge in the perfect cell, with its atoms at rest, so a negative one is in the gap and a positive one in the band. That edge is at Γ, from a 2×2×2 mesh. Electrons that spread over more than a quarter of the atoms are the band's, and give no value. Atoms' shares and charges, lengths and harmonic wavenumbers are r²SCAN's. A free energy adds the ideal gas and three modes for each atom that comes or goes, and no other change in the film's vibrations or edges. To see whether the glass itself had relaxed, each full shell's form was undone, with any missing O put back in the best of up to 25 holes. A form one hop away wasn't, and may include such a gain. It's the end of one of the lowest few hops, and others may end lower. In, Ga and Zn count as bonded to O within 2.65, 2.35 and 2.5 Å, and to H within 2.45, 2.2 and 2.25. A bond to O is broken or made if it passes that by 0.15 Å on both sides. Coordinates are in Å from the O, the vacant site, the H or the middle of two H.", "film's_making": "The film is modelled by 8 cubic, periodic and stoichiometric cells of 168 atoms, with no surface and no hydrogen of their own. A learned potential cooled each from a melt, at 10 K/ps from 1,900 to 700 K, at no pressure. r²SCAN relaxed the cells to zero pressure, though a cube keeps a shear stress of about 1 GPa, and aged them: it put a vacancy (neutral, and +2) or a proton at each O, or a hydride beside each metal atom, relaxed, undid that and relaxed again, and kept any form that was over 0.04 eV lower with no O–O or metal–metal bond. A wider search can still find lower ones. A sputtered or ALD film isn't made so, and its structure may differ.", "known_errors": "At 34 sites r²SCAN's search was repeated with twice the effort and another seed. Of their 60 forms, 49 kept their energy within 0.05 eV. Seven came out lower, by up to 0.4 eV (about 30% of r²SCAN's gap), and four higher, by up to 0.75. Forms in five compositions were relaxed again in cells eight times as large, in r²SCAN at the lower cutoff and with no new search. Some bare vacancies then gave their electrons to the band, and fell by 0.4 to 1.5 eV (30% of r²SCAN's gap or more), so the small cell can hold forms that a film wouldn't. They were all three neutral ones whose filled level lay within 0.3 eV of the conduction edge, three of 13 from there to 0.7, and seven of nine at +1 within 0.6, but none of 13 deeper forms. With electrons kept at the defect, 39 levels moved by 0.05 eV (root mean square; 4% of that gap), and 81 formation energies by 0.06, but 20 others, in which more than five atoms move over 0.5 Å, by 0.18 (15%). At the same structures, 16 r²SCAN levels differed in VASP by 0.04 eV, and 40 formation energies by 0.07 (root mean squares; 3 and 5% of the gap). From each method's conduction edge, 29 levels lay on average 0.57 eV higher in r²SCAN than in the RPA with G₀W₀'s edge, and 0.40 higher in HSE06 (19 and 14% of G₀W₀'s gap). DD-PBE0's and HISS's differed from the RPA's by 2 and 5% of it (root mean squares), though their gaps are 17% wider. Those tests were made before the hydroxyl was searched at −1. With about twice the starts its energy stayed within 0.05 eV at 17 of 24 sites, fell at six, by up to 0.3 eV (about 25% of r²SCAN's gap), and rose at one, by 0.4. A site then also starts from the whole cell's other minima, which lowered about one in eight, by a median of 0.3 eV and up to 1.2. Others may be missed by as much. In cells eight times as large, 20 forms with two electrons trapped beside one H were relaxed again too. Five of the nine whose filled level lay over r²SCAN's conduction edge or within 0.3 eV of it gave them to the band, but none of 11 deeper ones. With their electrons kept, their levels moved by 0.05 eV (root mean square; 3% of r²SCAN's gap). With the hydroxyl, 13 r²SCAN levels differed in VASP by 0.02 eV (2% of the gap), and 11 lay on average 0.57 eV over the RPA's, HSE06's 0.36 over, DD-PBE0's 0.04 under and HISS's 0.06 over (19, 12, 1 and 2% of G₀W₀'s gap). The correction for images puts its whole charge at the H, which by a model of two point charges lowers its level by about 0.02 eV.", "lab_check": "We found no measured thermodynamic level or formation energy of this defect in an amorphous film, so those and their trends with composition are unchecked. r²SCAN and HSE06 make H a shallow donor in crystalline ZnO, In₂O₃ and β-Ga₂O₃, as H or muonium is observed to be, while DD-PBE0 and HISS put its (+1/−1) level 0.3 eV under β-Ga₂O₃'s conduction edge. In dense amorphous InGaZnO₄ each method makes the lowest H⁺ stabler than the lowest H⁻ up to the conduction edge, in all eight cells, and in HSE06 no neutral atom was stable at any of 58 sites, as measured carriers and muons imply. A hydroxyl beside two trapped electrons, which was searched after that check, is stabler than the cell's lowest H⁺ at the edge in one of them in DD-PBE0 and HISS, and in none in r²SCAN or HSE06. With no bar set, H⁻'s filled level there (at the 50 or so sites where it stood out from the valence band) was on average 27% shallower in HSE06 than a measured state that grows with H but may be OH's, and 3 to 6% deeper in HISS and DD-PBE0. Five of hydrogen's harmonic wavenumbers in crystalline ZnO and In₂O₃ were 5.3% from measured ones in r²SCAN (root mean square, with the stretches' anharmonicity taken out), which just misses our bar of 5%. HSE06's gap of amorphous InGaZnO₄ is 21% under measured ones, and DD-PBE0's and HISS's are 8 to 9% over.", "cell": {"atoms": "In24 Ga24 Zn24 O96", "side_Å": 12.96, "film's_density_g/cm³": 5.84}, "site": "cell 4, site 136, an O that was chosen at random, apart from its cell's others", "cell's_gap_eV": {"r²SCAN": 1.54, "HSE06": 2.65, "DD-PBE0": 3.6, "HISS": 3.55, "HSE06, relaxed": 2.73}, "calculated_static_permittivity_in_the_correction": 13.1, "charges": [{"charge": "+1", "starting_structures": "57, of which 9 went to another place or bonding", "hydrogen_is": "a hydroxyl", "hydrogen": [{"nearest_O_Å": 0.97, "next_O_Å": 2.42, "between_those_O_Å": 2.9, "nearest_O's_metals": "In at 2.24 Å (6 O), In at 2.31 Å (6 O), In at 2.37 Å (6 O)", "Bader_charge_e": 0.58}], "from_the_chosen_site_Å": 3.3, "film's_change": {"furthest_move": "Zn by 1.37 Å", "move_over_0.5_Å": "1 Zn, 6 O and 2 Ga", "bonds_broken": "1 In–O, 2 Ga–O and 2 Zn–O", "bonds_made": "1 In–O, 1 Ga–O and 1 Zn–O"}, "atoms_within_3.5_Å_xyz": "H 0.00 0.00 0.00; O 0.77 0.16 -0.56; O -1.14 -2.02 -0.69; In 0.82 -1.89 -1.48; In 1.09 2.43 -0.30; O -1.74 1.01 -1.86; O -2.25 1.10 1.24; O 0.34 2.31 1.62; In 2.82 -0.46 0.46; O 1.75 -0.50 2.27; Ga -2.27 2.01 -0.45; O 1.85 -2.54 0.35; Ga -0.01 1.03 -2.99; O -0.24 -0.89 -3.05; In -2.44 -0.99 -1.97; O 3.00 1.53 0.09; Ga -1.29 2.10 2.45", "H's_wavenumbers_cm⁻¹": [3684, 942, 644], "formation_energy_eV": {"r²SCAN": -0.9, "HSE06": -0.8, "DD-PBE0": -0.42, "HISS": -0.65, "HSE06, relaxed": -0.76}, "of_which_the_images'_correction_in_r²SCAN_eV": 0.1}, {"charge": "0", "searched_without": "any start from the hydroxyl beside trapped electrons, which with one electron may be a form too, and the lowest", "starting_structures": "2, of which 2 gave electrons to the conduction band", "no_form": "r²SCAN found none here, and the hybrids weren't tried."}, {"charge": "−1", "searched_as": "H⁻ on metal", "starting_structures": "45, of which 4 went to another place or bonding and 15 gave electrons to the conduction band", "hydrogen_is": "H on metal", "hydrogen": [{"nearest_O_Å": 2.449, "its_metals": "In at 1.79 Å (5 O), In at 1.79 Å (5 O)", "Bader_charge_e": -0.43}], "from_the_chosen_site_Å": 2.48, "film's_change": {"furthest_move": "O by 0.62 Å", "move_over_0.5_Å": "2 O", "bonds_made": "1 Zn–O"}, "atoms_within_3.5_Å_xyz": "H 0.00 0.00 0.00; In 1.12 0.53 -1.29; In -1.25 -0.33 1.25; O -0.29 -2.32 0.73; O 2.07 0.70 1.20; O 1.96 -1.44 -0.80; O -2.48 0.40 -0.50; O -1.13 1.79 1.50; O -0.04 -0.97 -2.45; O -0.19 2.28 -1.32; Ga 0.28 -2.47 -1.17; Ga -1.95 2.35 -0.18; O 0.05 -0.93 2.93; In -1.97 -0.22 -2.45; Ga 3.22 -0.75 0.57; In 1.15 0.97 3.09", "H's_wavenumbers_cm⁻¹": [2026, 773, 585], "highest_filled_Kohn–Sham_level_with_over_8%_on_H,_where_near_or_over_the_valence_edge_eV": {"r²SCAN": -0.97, "HSE06": -1.83, "DD-PBE0": -2.75, "HISS": -2.62, "HSE06, relaxed": -1.82}, "formation_energy_eV": {"r²SCAN": 1.75, "HSE06": 1.62, "DD-PBE0": 1.22, "HISS": 1.34, "HSE06, relaxed": 1.56}, "of_which_the_images'_correction_in_r²SCAN_eV": 0.09, "a_lower_form_one_hop_away": {"hop": "H moves among the metals", "barrier_in_r²SCAN_eV": 1.26, "formation_energy_eV": {"r²SCAN": 1.52, "HSE06": 1.38, "DD-PBE0": 0.97, "HISS": 1.06, "HSE06, relaxed": 1.35}}, "to_add_for_a_free_energy_eV": {"for its H, against 0.05 bar of H₂": {"100 °C": 0.32}}}, {"charge": "−1", "searched_as": "a hydroxyl beside two trapped electrons", "starting_structures": "94, of which 60 gave electrons to the conduction band and 9 went to another place or bonding", "hydrogen_is": "a hydroxyl", "hydrogen": [{"nearest_O_Å": 0.984, "next_O_Å": 1.83, "between_those_O_Å": 2.81, "nearest_O's_metals": "Ga at 1.89 Å (4 O), In at 2.25 Å (6 O)", "Bader_charge_e": 0.61}], "trapped_electrons": {"of_the_highest_filled_level": "In with 4 O has 26% (and gains 0.79 e), In with 5 O has 5% (and gains 0.16 e)", "closest_of_those_metals": "In–In at 2.93 Å, against 3.14 in the perfect film"}, "from_the_chosen_site_Å": 3.21, "film's_change": {"furthest_move": "O by 2.50 Å", "move_over_0.5_Å": "4 O and 1 Ga", "bonds_broken": "1 In–O and 3 Ga–O", "bonds_made": "2 Ga–O and 2 Zn–O"}, "atoms_within_3.5_Å_xyz": "H 0.00 0.00 0.00; O 0.00 0.96 0.20; O -0.07 -1.74 -0.57; Ga -1.14 2.07 -0.81; In -1.39 -0.97 -2.06; O -2.72 -0.45 -0.36; O -0.96 1.19 -2.39; In 1.92 -1.61 -1.37; In 1.79 2.29 -0.10; Zn -2.52 -0.02 1.54; In -0.53 -3.13 0.91; O 0.62 -0.96 -3.15; O 2.67 -0.37 2.12; O -2.03 1.72 2.17; Ga 1.08 0.90 -3.19; O 1.17 2.72 1.85", "H's_wavenumbers_cm⁻¹": [3326, 1025, 823], "trapped_electrons'_Kohn–Sham_level_eV": {"r²SCAN": 0.11, "HSE06": -0.27, "DD-PBE0": -1.04, "HISS": -0.57, "HSE06, relaxed": -0.5}, "formation_energy_eV": {"r²SCAN": 1.46, "HSE06": 1.25, "DD-PBE0": 0.92, "HISS": 1.22, "HSE06, relaxed": 1.19}, "of_which_the_images'_correction_in_r²SCAN_eV": 0.05, "relaxed_at_+1,_in_r²SCAN_at_the_lower_cutoff": {"over_the_form_given_at_+1_eV": 1.64, "film's_furthest_atom_from_its_first_place_Å": 2.47}}], "level_(+1/−1)_from_the_conduction_edge_eV": {"r²SCAN": 1.18, "HSE06": 1.02, "DD-PBE0": 0.67, "HISS": 0.94, "HSE06, relaxed": 0.98}, "that_level_with_each_form_at_−1_eV": {"searched as H⁻ on metal": {"r²SCAN": 1.32, "HSE06": 1.21, "DD-PBE0": 0.82, "HISS": 0.99, "HSE06, relaxed": 1.16}, "searched as a hydroxyl beside two trapped electrons": {"r²SCAN": 1.18, "HSE06": 1.02, "DD-PBE0": 0.67, "HISS": 0.94, "HSE06, relaxed": 0.98}}, "that_level_with_the_lower_forms_one_hop_away_eV": {"r²SCAN": 1.18, "HSE06": 1.02, "DD-PBE0": 0.67, "HISS": 0.85, "HSE06, relaxed": 0.98}, "stable_charge_at_the_conduction_edge,_before_any_hop": {"r²SCAN": "+1", "HSE06": "+1", "DD-PBE0": "+1", "HISS": "+1", "HSE06, relaxed": "+1"}, "those_methods_agree_on_it": true, "notes": ["At charge +1, it settled further once its search was pooled with another in this cell.", "At charge +1, the film doesn't go back once the defect is undone, but in r²SCAN stays 0.10 eV over where it began.", "In the second form at −1, in r²SCAN and HSE06, the highest filled level lies over the conduction edge or within 0.3 eV of it, so in a larger cell the band may take its electrons.", "In the second form at −1, the film doesn't go back once the defect is undone, but in r²SCAN stays 1.62 eV over where it began."], "note_on_the_runs": "A run of rough relaxations has up to four, with the time of all and the steps of the longest.", "run_times": ["rough r²SCAN relaxations of a search, in our DFT code, 47 runs (168 to 169 atoms): 55 to 2,880 s each on 4 vCPUs (AMD EPYC, AMD EPYC 9755, Intel Xeon).", "relaxations with a learned potential, and not DFT, 2 runs (169 atoms): 9 to 14 s each on one shared H100.", "rough r²SCAN relaxations of a search, in our DFT code, 12 runs (168 to 169 atoms): 48 to 358 s each on 8 vCPUs (AMD EPYC).", "r²SCAN relaxation and single point, in our DFT code, 5 runs (168 to 169 atoms): 167 to 313 s each on 8 vCPUs (AMD EPYC, AMD EPYC 9755, Intel Xeon).", "single points in HSE06, DD-PBE0, HISS, with the search for lower states, in our DFT code, 2 runs (169 atoms): 44 to 56 s each on one H100.", "HSE06 relaxation and single point, in our DFT code, 2 runs (169 atoms): 25 to 28 s each on one H100.", "r²SCAN force constants by finite differences, in our DFT code, 3 runs (169 atoms): 211 to 820 s each on 8 vCPUs (AMD EPYC, Intel Xeon).", "single points in HSE06, DD-PBE0, HISS, with the search for lower states, in our DFT code, 2 runs (168 to 169 atoms): 51 to 56 s each on one H200.", "HSE06 relaxation and single point, in our DFT code, 2 runs (168 to 169 atoms): 25 s each on one H200.", "the molecule H₂ in each method, in our DFT code (2 atoms): 114 s on 8 vCPUs (AMD EPYC).", "r²SCAN relaxation and single point, in our DFT code (168 atoms): 13 s on one H200.", "single points in r²SCAN, HSE06, DD-PBE0, HISS, with the search for lower states, in our DFT code (168 atoms): 118 s on one H200.", "single points in HSE06, with the search for lower states, in our DFT code (168 atoms): 38 s on one H200."]}